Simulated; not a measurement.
{"formula": "Ni5RuZn4", "space_group": "P4/mmm", "property": "a calculation that gave no result", "of": {"calculation": "the spins' linear response", "settings": {"transition": "Curie", "functional": "r2SCAN"}}, "method": {"name": "the spins' linear response, for the crystal as relaxed in r²SCAN", "program": "dft"}, "caution": "The crystal's structure or ground state is in some doubt; see the notes after the results.", "structure": {"cell": {"a": 2.625, "c": 16.92}, "sites": [["Ni", "1a", 0, 0, 0], ["Ni", "2g", 0, 0, 0.1966], ["Ni", "2g", 0, 0, 0.3965], ["Ru", "1d", 0.5, 0.5, 0.5], ["Zn", "2h", 0.5, 0.5, 0.0983], ["Zn", "2h", 0.5, 0.5, 0.2953]], "relaxed_in": "r²SCAN", "starting_structure": "a calculated one from the Alexandria database"}, "ground_state": {"method": "r²SCAN", "program": "dft", "energy_above_hull_meV_per_atom": 43, "magnetic_order": "ferromagnetic", "kind_of_order_is_decided_in_this_method": false}, "notes_on_the_results": {"notes": ["The calculation in r²SCAN gave no ordering temperature. In this calculation the moments die, so there is nothing to couple.", "The remaining notes are on the crystal's structure and ground state.", "The magnetic order is undecided, since the lowest states are too close to rank with confidence. DFT often gives a metal weak moments that the real one lacks, so this one's may not be real.", "The ground state leaves out spin–orbit coupling, which is strong on Ru, and can change or remove the moments, and with them the order and any gap."]}, "run_times": {"this_calculation": ["r²SCAN single point (10 atoms, 128 k-points, spin-polarised, light settings): 21 s on 4 vCPUs (AMD EPYC)."]}}